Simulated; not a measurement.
{"material": "amorphous Nb₀.₈Ta₀.₂O₂.₅ on GaN", "family": "amorphous insulators on GaN and silicon carbide", "design": {"channel": "GaN", "host": "Nb", "guest": "Ta", "share": 0.2, "nitrogen": 0}, "what": "one periodic stack of amorphous Nb₀.₈Ta₀.₂O₂.₅ and GaN(0001), with two interfaces", "formula": "Ga120Nb24Ta6H18N120O84", "method": "Quenched from the melt with the learned potential PET-MAD, and partly relaxed in r²SCAN with the channel's inner planes held. The barriers use this stack's line-up, HSE06 edges for the channel, and dielectric-dependent PBE0 edges for the vibrating glass. The channel is two mirrored halves, whose backs are capped with hydrogen and face each other across a gap.", "check_against_measurements": {"summary": "Barriers for holes were compared with 18 photoemission values from three groups, mostly of simple oxides on GaN. A change of insulator within one group's values was 0.63 eV off, against 1.03 eV for predicting no change, but among the metal oxides alone it was hardly better than predicting no change. Barriers for electrons failed the same check (1.6 eV off, no better than no change), and oxynitrides, the interface's own dipole and the other properties are unchecked.", "properties": {"barrier for holes": {"bar": "missed, with an error in a change of 0.63 eV, where 0.5 was allowed and predicting no change gives 1.03", "least_change_taken_as_resolved": "0.65 eV"}}, "failed": {"barrier for electrons": "an error in a change of 1.63 eV, against a bar of 0.50 and 1.60 for predicting no change"}}, "known_limit": "Against 12 measured cases on GaN and SiC, ten of this method's conduction edges were within about 0.8 eV, as often high as low. MgO's was about 3 eV too low, and that of an oxide of Al and Ti 1.5 eV too high. So a change in the barrier for electrons between insulators was no better than predicting none.", "caveats": ["By our own rule, a cell is partly crystallised if its cations' strongest Bragg peak is over half a perfect crystal's. Glassy ones have 0.15 to 0.4 of it, and some lie between.", "The hybrid's gaps of these glasses can miss those of real films by about 2 eV either way. Silica's is 9.9 eV against a measured 8.9 (Afanas'ev and Stesmans, 2000), and MgO's barriers on GaN are 2.3 eV for holes and 0.1 for electrons, against a measured 1.2 and 2.8 (Supardan and colleagues, 2019)."], "quench_ps": 13.8, "partly_crystallised": false, "strongest_bragg_peak_of_the_cations": 0.271, "barriers_ev": {"electrons": 0.613, "holes": 1.357}, "r2scan_gap_at_one_k_point_ev": 2.354, "largest_force_left_ev_angstrom": 0.069, "structure_from_learned_potential": {"lattice_angstrom": [[9.567, 5.524, 0.0], [-9.567, 5.524, 0.0], [0.0, 0.0, 49.021]], "sites_fractional": [["Ga", 0.9973, 0.5017, 0.5733], ["Ga", 0.1682, 0.8412, 0.5752], ["Ga", 0.9961, 0.0015, 0.5718], ["Ga", 0.166, 0.3377, 0.5717], ["Ga", 0.339, 0.67, 0.5738], ["Ga", 0.3296, 0.1697, 0.5725], ["Ga", 0.5019, 0.5008, 0.5696], ["Ga", 0.6682, 0.8364, 0.5718], ["Ga", 0.5071, 0.0035, 0.5733], ["Ga", 0.665, 0.3329, 0.5703], ["Ga", 0.8333, 0.667, 0.5728], ["Ga", 0.8358, 0.1716, 0.571], ["N", 0.1694, 0.6716, 0.5625], ["N", 0.3377, 0.0038, 0.561], ["N", 0.1619, 0.1689, 0.5589], ["N", 0.3344, 0.5029, 0.5589], ["N", 0.5011, 0.8355, 0.5592], ["N", 0.4968, 0.3317, 0.5587], ["N", 0.6699, 0.6694, 0.5586], ["N", 0.832, 0.0026, 0.5586], ["N", 0.6677, 0.1683, 0.5583], ["N", 0.8324, 0.5028, 0.5588], ["N", 0.0003, 0.834, 0.5599], ["N", 0.0011, 0.3396, 0.5588], ["Ga", 0.1673, 0.6678, 0.5208], ["Ga", 0.3342, 0.0002, 0.5204], ["Ga", 0.1659, 0.167, 0.5193], ["Ga", 0.3331, 0.5007, 0.5193], ["Ga", 0.5001, 0.8336, 0.5196], ["Ga", 0.4992, 0.3325, 0.519], ["Ga", 0.668, 0.6676, 0.5191], ["Ga", 0.8332, 0.0001, 0.5191], ["Ga", 0.6664, 0.1662, 0.519], ["Ga", 0.8336, 0.5009, 0.5193], ["Ga", 0.0003, 0.8331, 0.5199], ["Ga", 0.0001, 0.3344, 0.5193], ["N", 0.0, 0.5, 0.5063], ["N", 0.1667, 0.8333, 0.5063], ["N", 0.0, 0.0, 0.5063], ["N", 0.1667, 0.3333, 0.5063], ["N", 0.3333, 0.6667, 0.5063], ["N", 0.3333, 0.1667, 0.5063], ["N", 0.5, 0.5, 0.5063], ["N", 0.6667, 0.8333, 0.5063], ["N", 0.5, 0.0, 0.5063], ["N", 0.6667, 0.3333, 0.5063], ["N", 0.8333, 0.6667, 0.5063], ["N", 0.8333, 0.1667, 0.5063], ["Ga", 0.0, 0.5, 0.4664], ["Ga", 0.1667, 0.8333, 0.4664], ["Ga", 0.0, 0.0, 0.4664], ["Ga", 0.1667, 0.3333, 0.4664], ["Ga", 0.3333, 0.6667, 0.4664], ["Ga", 0.3333, 0.1667, 0.4664], ["Ga", 0.5, 0.5, 0.4664], ["Ga", 0.6667, 0.8333, 0.4664], ["Ga", 0.5, 0.0, 0.4664], ["Ga", 0.6667, 0.3333, 0.4664], ["Ga", 0.8333, 0.6667, 0.4664], ["Ga", 0.8333, 0.1667, 0.4664], ["N", 0.1667, 0.6667, 0.4533], ["N", 0.3333, 1.0, 0.4533], ["N", 0.1667, 0.1667, 0.4533], ["N", 0.3333, 0.5, 0.4533], ["N", 0.5, 0.8333, 0.4533], ["N", 0.5, 0.3333, 0.4533], ["N", 0.6667, 0.6667, 0.4533], ["N", 0.8333, 1.0, 0.4533], ["N", 0.6667, 0.1667, 0.4533], ["N", 0.8333, 0.5, 0.4533], ["N", 0.0, 0.8333, 0.4533], ["N", 1.0, 0.3333, 0.4533], ["Ga", 0.1667, 0.6667, 0.4134], ["Ga", 0.3333, 1.0, 0.4134], ["Ga", 0.1667, 0.1667, 0.4134], ["Ga", 0.3333, 0.5, 0.4134], ["Ga", 0.5, 0.8333, 0.4134], ["Ga", 0.5, 0.3333, 0.4134], ["Ga", 0.6667, 0.6667, 0.4134], ["Ga", 0.8333, 1.0, 0.4134], ["Ga", 0.6667, 0.1667, 0.4134], ["Ga", 0.8333, 0.5, 0.4134], ["Ga", 0.0, 0.8333, 0.4134], ["Ga", 1.0, 0.3333, 0.4134], ["N", 0.0, 0.5, 0.4004], ["N", 0.1667, 0.8333, 0.4004], ["N", 0.0, 0.0, 0.4004], ["N", 0.1667, 0.3333, 0.4004], ["N", 0.3333, 0.6667, 0.4004], ["N", 0.3333, 0.1667, 0.4004], ["N", 0.5, 0.5, 0.4004], ["N", 0.6667, 0.8333, 0.4004], ["N", 0.5, 0.0, 0.4004], ["N", 0.6667, 0.3333, 0.4004], ["N", 0.8333, 0.6667, 0.4004], ["N", 0.8333, 0.1667, 0.4004], ["Ga", 0.0, 0.5, 0.3604], ["Ga", 0.1667, 0.8333, 0.3604], ["Ga", 0.0, 0.0, 0.3604], ["Ga", 0.1667, 0.3333, 0.3604], ["Ga", 0.3333, 0.6667, 0.3604], ["Ga", 0.3333, 0.1667, 0.3604], ["Ga", 0.5, 0.5, 0.3604], ["Ga", 0.6667, 0.8333, 0.3604], ["Ga", 0.5, 0.0, 0.3604], ["Ga", 0.6667, 0.3333, 0.3604], ["Ga", 0.8333, 0.6667, 0.3604], ["Ga", 0.8333, 0.1667, 0.3604], ["N", 0.1667, 0.6667, 0.3474], ["N", 0.3333, 1.0, 0.3474], ["N", 0.1667, 0.1667, 0.3474], ["N", 0.3333, 0.5, 0.3474], ["N", 0.5, 0.8333, 0.3474], ["N", 0.5, 0.3333, 0.3474], ["N", 0.6667, 0.6667, 0.3474], ["N", 0.8333, 1.0, 0.3474], ["N", 0.6667, 0.1667, 0.3474], ["N", 0.8333, 0.5, 0.3474], ["N", 0.0, 0.8333, 0.3474], ["N", 1.0, 0.3333, 0.3474], ["H", 0.3333, 1.0, 0.3266], ["H", 0.1667, 0.1667, 0.3266], ["H", 0.3333, 0.5, 0.3266], ["H", 0.5, 0.8333, 0.3266], ["H", 0.6667, 0.6667, 0.3266], ["H", 0.6667, 0.1667, 0.3266], ["H", 0.8333, 0.5, 0.3266], ["H", 0.0, 0.8333, 0.3266], ["H", 1.0, 0.3333, 0.3266], ["Ga", 0.9999, 0.5003, 0.0019], ["Ga", 0.1644, 0.8312, 0.0009], ["Ga", 0.0023, 0.0004, 0.998], ["Ga", 0.168, 0.3316, 0.0004], ["Ga", 0.3321, 0.6675, 0.0006], ["Ga", 0.3323, 0.1642, 0.0005], ["Ga", 0.4967, 0.4977, 0.0002], ["Ga", 0.6681, 0.8336, 0.0023], ["Ga", 0.5012, 0.003, 0.0014], ["Ga", 0.6664, 0.3367, 0.9999], ["Ga", 0.8333, 0.6655, 0.0003], ["Ga", 0.8369, 0.1677, 0.0004], ["N", 0.1676, 0.6676, 0.0139], ["N", 0.3324, 0.998, 0.0135], ["N", 0.1665, 0.1648, 0.0135], ["N", 0.3323, 0.5009, 0.013], ["N", 0.5, 0.8344, 0.0141], ["N", 0.4972, 0.3313, 0.0134], ["N", 0.665, 0.6638, 0.013], ["N", 0.8364, 0.0005, 0.0131], ["N", 0.6703, 0.1709, 0.0124], ["N", 0.8322, 0.4997, 0.0141], ["N", 0.9975, 0.8336, 0.0131], ["N", 0.003, 0.3348, 0.0134], ["Ga", 0.1672, 0.6672, 0.0533], ["Ga", 0.333, 0.9997, 0.0531], ["Ga", 0.1663, 0.1659, 0.0528], ["Ga", 0.3332, 0.5001, 0.0529], ["Ga", 0.4997, 0.8333, 0.0534], ["Ga", 0.4995, 0.3328, 0.0529], ["Ga", 0.6666, 0.6658, 0.0529], ["Ga", 0.8348, 0.0004, 0.0528], ["Ga", 0.6677, 0.1678, 0.0527], ["Ga", 0.8329, 0.5, 0.0533], ["Ga", 0.9994, 0.8339, 0.0527], ["Ga", 0.0008, 0.3336, 0.053], ["N", 0.0, 0.5, 0.066], ["N", 0.1667, 0.8333, 0.066], ["N", 0.0, 0.0, 0.066], ["N", 0.1667, 0.3333, 0.066], ["N", 0.3333, 0.6667, 0.066], ["N", 0.3333, 0.1667, 0.066], ["N", 0.5, 0.5, 0.066], ["N", 0.6667, 0.8333, 0.066], ["N", 0.5, 0.0, 0.066], ["N", 0.6667, 0.3333, 0.066], ["N", 0.8333, 0.6667, 0.066], ["N", 0.8333, 0.1667, 0.066], ["Ga", 0.0, 0.5, 0.106], ["Ga", 0.1667, 0.8333, 0.106], ["Ga", 0.0, 0.0, 0.106], ["Ga", 0.1667, 0.3333, 0.106], ["Ga", 0.3333, 0.6667, 0.106], ["Ga", 0.3333, 0.1667, 0.106], ["Ga", 0.5, 0.5, 0.106], ["Ga", 0.6667, 0.8333, 0.106], ["Ga", 0.5, 0.0, 0.106], ["Ga", 0.6667, 0.3333, 0.106], ["Ga", 0.8333, 0.6667, 0.106], ["Ga", 0.8333, 0.1667, 0.106], ["N", 0.1667, 0.6667, 0.119], ["N", 0.3333, 1.0, 0.119], ["N", 0.1667, 0.1667, 0.119], ["N", 0.3333, 0.5, 0.119], ["N", 0.5, 0.8333, 0.119], ["N", 0.5, 0.3333, 0.119], ["N", 0.6667, 0.6667, 0.119], ["N", 0.8333, 1.0, 0.119], ["N", 0.6667, 0.1667, 0.119], ["N", 0.8333, 0.5, 0.119], ["N", 0.0, 0.8333, 0.119], ["N", 1.0, 0.3333, 0.119], ["Ga", 0.1667, 0.6667, 0.1589], ["Ga", 0.3333, 1.0, 0.1589], ["Ga", 0.1667, 0.1667, 0.1589], ["Ga", 0.3333, 0.5, 0.1589], ["Ga", 0.5, 0.8333, 0.1589], ["Ga", 0.5, 0.3333, 0.1589], ["Ga", 0.6667, 0.6667, 0.1589], ["Ga", 0.8333, 1.0, 0.1589], ["Ga", 0.6667, 0.1667, 0.1589], ["Ga", 0.8333, 0.5, 0.1589], ["Ga", 0.0, 0.8333, 0.1589], ["Ga", 1.0, 0.3333, 0.1589], ["N", 0.0, 0.5, 0.172], ["N", 0.1667, 0.8333, 0.172], ["N", 0.0, 0.0, 0.172], ["N", 0.1667, 0.3333, 0.172], ["N", 0.3333, 0.6667, 0.172], ["N", 0.3333, 0.1667, 0.172], ["N", 0.5, 0.5, 0.172], ["N", 0.6667, 0.8333, 0.172], ["N", 0.5, 0.0, 0.172], ["N", 0.6667, 0.3333, 0.172], ["N", 0.8333, 0.6667, 0.172], ["N", 0.8333, 0.1667, 0.172], ["Ga", 0.0, 0.5, 0.2119], ["Ga", 0.1667, 0.8333, 0.2119], ["Ga", 0.0, 0.0, 0.2119], ["Ga", 0.1667, 0.3333, 0.2119], ["Ga", 0.3333, 0.6667, 0.2119], ["Ga", 0.3333, 0.1667, 0.2119], ["Ga", 0.5, 0.5, 0.2119], ["Ga", 0.6667, 0.8333, 0.2119], ["Ga", 0.5, 0.0, 0.2119], ["Ga", 0.6667, 0.3333, 0.2119], ["Ga", 0.8333, 0.6667, 0.2119], ["Ga", 0.8333, 0.1667, 0.2119], ["N", 0.1667, 0.6667, 0.225], ["N", 0.3333, 1.0, 0.225], ["N", 0.1667, 0.1667, 0.225], ["N", 0.3333, 0.5, 0.225], ["N", 0.5, 0.8333, 0.225], ["N", 0.5, 0.3333, 0.225], ["N", 0.6667, 0.6667, 0.225], ["N", 0.8333, 1.0, 0.225], ["N", 0.6667, 0.1667, 0.225], ["N", 0.8333, 0.5, 0.225], ["N", 0.0, 0.8333, 0.225], ["N", 1.0, 0.3333, 0.225], ["H", 0.3333, 1.0, 0.2458], ["H", 0.1667, 0.1667, 0.2458], ["H", 0.3333, 0.5, 0.2458], ["H", 0.5, 0.8333, 0.2458], ["H", 0.6667, 0.6667, 0.2458], ["H", 0.6667, 0.1667, 0.2458], ["H", 0.8333, 0.5, 0.2458], ["H", 0.0, 0.8333, 0.2458], ["H", 1.0, 0.3333, 0.2458], ["O", 0.1912, 0.1659, 0.921], ["O", 0.5261, 0.4704, 0.7383], ["Ta", 0.985, 0.6435, 0.9398], ["Nb", 0.9458, 0.4426, 0.6865], ["O", 0.9396, 0.3376, 0.818], ["O", 0.1548, 0.5341, 0.7865], ["Ta", 0.8155, 0.9882, 0.7745], ["O", 0.8067, 0.663, 0.7322], ["Nb", 0.5071, 0.845, 0.9486], ["Nb", 0.0711, 0.0394, 0.7414], ["Nb", 0.3465, 0.5973, 0.7915], ["O", 0.3529, 0.5254, 0.8679], ["Ta", 0.4891, 0.2036, 0.6743], ["O", 0.3865, 0.2719, 0.6982], ["O", 0.5121, 0.0002, 0.9637], ["O", 0.325, 0.1374, 0.9628], ["O", 0.6791, 0.6813, 0.9184], ["O", 0.8516, 0.0106, 0.918], ["O", 0.0419, 0.8167, 0.9176], ["O", 0.1868, 0.3155, 0.9631], ["O", 0.3805, 0.4835, 0.8119], ["Nb", 0.1967, 0.9969, 0.9385], ["O", 0.7202, 0.8457, 0.7427], ["O", 0.9537, 0.4997, 0.6098], ["Nb", 0.8376, 0.8159, 0.6325], ["Nb", 0.9881, 0.6973, 0.7347], ["Nb", 0.1626, 0.7901, 0.8867], ["O", 0.4614, 0.6433, 0.7613], ["O", 0.3088, 0.4803, 0.9167], ["O", 0.8183, 0.3047, 0.6513], ["O", 0.9908, 0.8885, 0.655], ["O", 0.1308, 0.1915, 0.6519], ["O", 0.658, 0.3707, 0.9636], ["Nb", 0.6963, 0.2063, 0.7416], ["Ta", 0.6611, 0.4988, 0.9387], ["Nb", 0.4457, 0.2807, 0.7339], ["O", 0.3095, 0.0738, 0.6588], ["O", 0.7786, 0.0084, 0.6574], ["O", 0.007, 0.6477, 0.7691], ["Nb", 0.702, 0.1004, 0.6348], ["O", 0.9627, 0.1303, 0.7522], ["Nb", 0.8007, 0.4465, 0.6324], ["O", 0.2056, 0.9624, 0.8663], ["O", 0.061, 0.1055, 0.8481], ["O", 0.9653, 0.2603, 0.6922], ["O", 0.4992, 0.3744, 0.9179], ["O", 0.6061, 0.3663, 0.6573], ["O", 0.5231, 0.5131, 0.6072], ["O", 0.8692, 0.0668, 0.8092], ["O", 0.1025, 0.468, 0.6633], ["O", 0.6628, 0.3277, 0.6076], ["O", 0.2446, 0.6828, 0.8743], ["Nb", 0.4885, 0.6344, 0.8449], ["O", 0.8871, 0.5493, 0.6667], ["O", 0.5631, 0.2391, 0.7592], ["O", 0.8096, 0.113, 0.8639], ["O", 0.372, 0.4977, 0.654], ["O", 0.1705, 0.8913, 0.6117], ["O", 0.718, 0.7807, 0.7909], ["O", 0.4854, 0.4819, 0.9623], ["Nb", 0.7199, 0.8397, 0.9], ["O", 0.8414, 0.176, 0.6082], ["O", 0.8447, 0.3521, 0.7654], ["O", 0.5399, 0.1853, 0.7124], ["O", 0.6794, 0.8164, 0.6091], ["O", 0.6725, 0.7133, 0.6542], ["Nb", 0.0261, 0.9213, 0.854], ["O", 0.6524, 0.8372, 0.9649], ["O", 0.9741, 0.9789, 0.6093], ["O", 0.0281, 0.0204, 0.9604], ["O", 0.0008, 0.5298, 0.9655], ["Ta", 0.9476, 0.1937, 0.8412], ["O", 0.8708, 0.5448, 0.8156], ["O", 0.1654, 0.3805, 0.6083], ["O", 0.5591, 0.0065, 0.6098], ["O", 0.9472, 0.8273, 0.8213], ["O", 0.6125, 0.7844, 0.8659], ["Nb", 0.1768, 0.4944, 0.8912], ["O", 0.0452, 0.5961, 0.7117], ["O", 0.6944, 0.5541, 0.7805], ["O", 0.6988, 0.0684, 0.7661], ["O", 0.3008, 0.9538, 0.916], ["O", 0.8309, 0.6628, 0.6129], ["O", 0.5717, 0.098, 0.6619], ["O", 0.2829, 0.1729, 0.6084], ["O", 0.8286, 0.6531, 0.9624], ["Nb", 0.1819, 0.373, 0.6453], ["O", 0.8823, 0.1786, 0.9639], ["O", 0.9755, 0.0129, 0.707], ["O", 0.7149, 0.0732, 0.7143], ["O", 0.0982, 0.6076, 0.9137], ["O", 0.5558, 0.8557, 0.912], ["Nb", 0.1682, 0.0313, 0.6329], ["O", 0.3478, 0.6919, 0.9629], ["O", 0.8188, 0.5232, 0.9191], ["Nb", 0.854, 0.0755, 0.694], ["Nb", 0.3321, 0.3508, 0.9356], ["O", 0.007, 0.7204, 0.8666], ["O", 0.261, 0.1787, 0.7495], ["Nb", 0.7807, 0.6535, 0.8121], ["O", 0.6391, 0.5905, 0.8378], ["O", 0.0771, 0.3732, 0.8642], ["O", 0.8083, 0.3474, 0.7136], ["O", 0.1097, 0.888, 0.7298], ["O", 0.1371, 0.8273, 0.9634], ["O", 0.3921, 0.6818, 0.6105], ["O", 0.9714, 0.9281, 0.7699], ["Nb", 0.5092, 0.6349, 0.6295], ["Nb", 0.6515, 0.6635, 0.7547], ["O", 0.0444, 0.3216, 0.9162], ["Ta", 0.9562, 0.4687, 0.7925], ["Nb", 0.993, 0.1639, 0.9378], ["O", 0.4297, 0.7319, 0.8194], ["O", 0.8773, 0.8662, 0.8777]]}, "structure_after_r2scan": {"lattice_angstrom": [[9.567, 5.524, 0.0], [-9.567, 5.524, 0.0], [0.0, 0.0, 49.021]], "sites_fractional": [["Ga", 0.9976, 0.4998, 0.573], ["Ga", 0.1686, 0.8386, 0.5747], ["Ga", 0.9956, 0.9987, 0.5717], ["Ga", 0.166, 0.3355, 0.5715], ["Ga", 0.339, 0.6676, 0.5737], ["Ga", 0.3292, 0.167, 0.5722], ["Ga", 0.5017, 0.4991, 0.5695], ["Ga", 0.6679, 0.834, 0.5719], ["Ga", 0.5078, 0.0014, 0.5736], ["Ga", 0.665, 0.3297, 0.57], ["Ga", 0.8328, 0.6646, 0.5721], ["Ga", 0.8356, 0.169, 0.5716], ["N", 0.1695, 0.6694, 0.5621], ["N", 0.3384, 0.002, 0.5608], ["N", 0.1616, 0.1665, 0.5588], ["N", 0.3345, 0.5009, 0.5588], ["N", 0.5013, 0.8335, 0.5593], ["N", 0.4971, 0.3299, 0.5587], ["N", 0.6695, 0.6675, 0.5584], ["N", 0.8319, 0.0006, 0.5587], ["N", 0.6684, 0.1656, 0.5582], ["N", 0.8321, 0.5004, 0.5586], ["N", 0.0003, 0.8319, 0.5596], ["N", 0.0006, 0.3371, 0.5589], ["Ga", 0.1674, 0.6675, 0.5207], ["Ga", 0.3345, 0.0001, 0.5204], ["Ga", 0.1657, 0.1667, 0.5193], ["Ga", 0.3331, 0.5005, 0.5192], ["Ga", 0.5002, 0.8336, 0.5197], ["Ga", 0.4992, 0.3324, 0.519], ["Ga", 0.6679, 0.6675, 0.519], ["Ga", 0.8331, 0.0001, 0.5193], ["Ga", 0.6666, 0.1657, 0.5191], ["Ga", 0.8335, 0.5006, 0.5192], ["Ga", 0.0002, 0.8329, 0.5198], ["Ga", 0.9998, 0.3339, 0.5194], ["N", 0.0, 0.5, 0.5063], ["N", 0.1667, 0.8333, 0.5063], ["N", 0.0, 0.0, 0.5063], ["N", 0.1667, 0.3333, 0.5063], ["N", 0.3333, 0.6667, 0.5063], ["N", 0.3333, 0.1667, 0.5063], ["N", 0.5, 0.5, 0.5063], ["N", 0.6667, 0.8333, 0.5063], ["N", 0.5, 0.0, 0.5063], ["N", 0.6667, 0.3333, 0.5063], ["N", 0.8333, 0.6667, 0.5063], ["N", 0.8333, 0.1667, 0.5063], ["Ga", 0.0, 0.5, 0.4664], ["Ga", 0.1667, 0.8333, 0.4664], ["Ga", 0.0, 0.0, 0.4664], ["Ga", 0.1667, 0.3333, 0.4664], ["Ga", 0.3333, 0.6667, 0.4664], ["Ga", 0.3333, 0.1667, 0.4664], ["Ga", 0.5, 0.5, 0.4664], ["Ga", 0.6667, 0.8333, 0.4664], ["Ga", 0.5, 0.0, 0.4664], ["Ga", 0.6667, 0.3333, 0.4664], ["Ga", 0.8333, 0.6667, 0.4664], ["Ga", 0.8333, 0.1667, 0.4664], ["N", 0.1667, 0.6667, 0.4533], ["N", 0.3333, 1.0, 0.4533], ["N", 0.1667, 0.1667, 0.4533], ["N", 0.3333, 0.5, 0.4533], ["N", 0.5, 0.8333, 0.4533], ["N", 0.5, 0.3333, 0.4533], ["N", 0.6667, 0.6667, 0.4533], ["N", 0.8333, 1.0, 0.4533], ["N", 0.6667, 0.1667, 0.4533], ["N", 0.8333, 0.5, 0.4533], ["N", 0.0, 0.8333, 0.4533], ["N", 1.0, 0.3333, 0.4533], ["Ga", 0.1667, 0.6667, 0.4134], ["Ga", 0.3333, 1.0, 0.4134], ["Ga", 0.1667, 0.1667, 0.4134], ["Ga", 0.3333, 0.5, 0.4134], ["Ga", 0.5, 0.8333, 0.4134], ["Ga", 0.5, 0.3333, 0.4134], ["Ga", 0.6667, 0.6667, 0.4134], ["Ga", 0.8333, 1.0, 0.4134], ["Ga", 0.6667, 0.1667, 0.4134], ["Ga", 0.8333, 0.5, 0.4134], ["Ga", 0.0, 0.8333, 0.4134], ["Ga", 1.0, 0.3333, 0.4134], ["N", 0.0, 0.5, 0.4004], ["N", 0.1667, 0.8333, 0.4004], ["N", 0.0, 0.0, 0.4004], ["N", 0.1667, 0.3333, 0.4004], ["N", 0.3333, 0.6667, 0.4004], ["N", 0.3333, 0.1667, 0.4004], ["N", 0.5, 0.5, 0.4004], ["N", 0.6667, 0.8333, 0.4004], ["N", 0.5, 0.0, 0.4004], ["N", 0.6667, 0.3333, 0.4004], ["N", 0.8333, 0.6667, 0.4004], ["N", 0.8333, 0.1667, 0.4004], ["Ga", 0.0, 0.5, 0.3604], ["Ga", 0.1667, 0.8333, 0.3604], ["Ga", 0.0, 0.0, 0.3604], ["Ga", 0.1667, 0.3333, 0.3604], ["Ga", 0.3333, 0.6667, 0.3604], ["Ga", 0.3333, 0.1667, 0.3604], ["Ga", 0.5, 0.5, 0.3604], ["Ga", 0.6667, 0.8333, 0.3604], ["Ga", 0.5, 0.0, 0.3604], ["Ga", 0.6667, 0.3333, 0.3604], ["Ga", 0.8333, 0.6667, 0.3604], ["Ga", 0.8333, 0.1667, 0.3604], ["N", 0.1667, 0.6667, 0.3474], ["N", 0.3333, 1.0, 0.3474], ["N", 0.1667, 0.1667, 0.3474], ["N", 0.3333, 0.5, 0.3474], ["N", 0.5, 0.8333, 0.3474], ["N", 0.5, 0.3333, 0.3474], ["N", 0.6667, 0.6667, 0.3474], ["N", 0.8333, 1.0, 0.3474], ["N", 0.6667, 0.1667, 0.3474], ["N", 0.8333, 0.5, 0.3474], ["N", 0.0, 0.8333, 0.3474], ["N", 1.0, 0.3333, 0.3474], ["H", 0.3333, 1.0, 0.3266], ["H", 0.1667, 0.1667, 0.3266], ["H", 0.3333, 0.5, 0.3266], ["H", 0.5, 0.8333, 0.3266], ["H", 0.6667, 0.6667, 0.3266], ["H", 0.6667, 0.1667, 0.3266], ["H", 0.8333, 0.5, 0.3266], ["H", 0.0, 0.8333, 0.3266], ["H", 1.0, 0.3333, 0.3266], ["Ga", 0.9997, 0.5006, 0.0014], ["Ga", 0.1638, 0.831, 0.0003], ["Ga", 0.0019, 0.0004, 0.9979], ["Ga", 0.168, 0.3316, 0.0002], ["Ga", 0.3321, 0.6676, 0.0005], ["Ga", 0.3315, 0.1628, 0.0004], ["Ga", 0.4958, 0.4973, 0.9999], ["Ga", 0.668, 0.8336, 0.0022], ["Ga", 0.5009, 0.0027, 0.0014], ["Ga", 0.6659, 0.3363, 0.9997], ["Ga", 0.8324, 0.6651, 0.0], ["Ga", 0.8371, 0.1677, 0.9999], ["N", 0.1674, 0.6678, 0.0136], ["N", 0.3317, 0.9969, 0.0134], ["N", 0.1663, 0.1647, 0.0133], ["N", 0.3323, 0.5009, 0.0129], ["N", 0.5002, 0.8344, 0.014], ["N", 0.4965, 0.331, 0.0131], ["N", 0.6644, 0.6633, 0.0127], ["N", 0.8366, 0.0007, 0.0129], ["N", 0.6705, 0.1707, 0.0122], ["N", 0.832, 0.4996, 0.0138], ["N", 0.9974, 0.8334, 0.0127], ["N", 0.0029, 0.3349, 0.013], ["Ga", 0.1671, 0.6673, 0.0531], ["Ga", 0.3328, 0.9994, 0.0531], ["Ga", 0.1663, 0.1659, 0.0528], ["Ga", 0.3332, 0.5001, 0.0528], ["Ga", 0.4996, 0.8333, 0.0534], ["Ga", 0.4994, 0.3329, 0.0528], ["Ga", 0.6664, 0.6657, 0.0528], ["Ga", 0.8349, 0.0005, 0.0528], ["Ga", 0.6677, 0.1678, 0.0526], ["Ga", 0.8329, 0.5001, 0.0531], ["Ga", 0.9994, 0.8338, 0.0526], ["Ga", 0.0008, 0.3337, 0.0529], ["N", 0.0, 0.5, 0.066], ["N", 0.1667, 0.8333, 0.066], ["N", 0.0, 0.0, 0.066], ["N", 0.1667, 0.3333, 0.066], ["N", 0.3333, 0.6667, 0.066], ["N", 0.3333, 0.1667, 0.066], ["N", 0.5, 0.5, 0.066], ["N", 0.6667, 0.8333, 0.066], ["N", 0.5, 0.0, 0.066], ["N", 0.6667, 0.3333, 0.066], ["N", 0.8333, 0.6667, 0.066], ["N", 0.8333, 0.1667, 0.066], ["Ga", 0.0, 0.5, 0.106], ["Ga", 0.1667, 0.8333, 0.106], ["Ga", 0.0, 0.0, 0.106], ["Ga", 0.1667, 0.3333, 0.106], ["Ga", 0.3333, 0.6667, 0.106], ["Ga", 0.3333, 0.1667, 0.106], ["Ga", 0.5, 0.5, 0.106], ["Ga", 0.6667, 0.8333, 0.106], ["Ga", 0.5, 0.0, 0.106], ["Ga", 0.6667, 0.3333, 0.106], ["Ga", 0.8333, 0.6667, 0.106], ["Ga", 0.8333, 0.1667, 0.106], ["N", 0.1667, 0.6667, 0.119], ["N", 0.3333, 1.0, 0.119], ["N", 0.1667, 0.1667, 0.119], ["N", 0.3333, 0.5, 0.119], ["N", 0.5, 0.8333, 0.119], ["N", 0.5, 0.3333, 0.119], ["N", 0.6667, 0.6667, 0.119], ["N", 0.8333, 1.0, 0.119], ["N", 0.6667, 0.1667, 0.119], ["N", 0.8333, 0.5, 0.119], ["N", 0.0, 0.8333, 0.119], ["N", 1.0, 0.3333, 0.119], ["Ga", 0.1667, 0.6667, 0.1589], ["Ga", 0.3333, 1.0, 0.1589], ["Ga", 0.1667, 0.1667, 0.1589], ["Ga", 0.3333, 0.5, 0.1589], ["Ga", 0.5, 0.8333, 0.1589], ["Ga", 0.5, 0.3333, 0.1589], ["Ga", 0.6667, 0.6667, 0.1589], ["Ga", 0.8333, 1.0, 0.1589], ["Ga", 0.6667, 0.1667, 0.1589], ["Ga", 0.8333, 0.5, 0.1589], ["Ga", 0.0, 0.8333, 0.1589], ["Ga", 1.0, 0.3333, 0.1589], ["N", 0.0, 0.5, 0.172], ["N", 0.1667, 0.8333, 0.172], ["N", 0.0, 0.0, 0.172], ["N", 0.1667, 0.3333, 0.172], ["N", 0.3333, 0.6667, 0.172], ["N", 0.3333, 0.1667, 0.172], ["N", 0.5, 0.5, 0.172], ["N", 0.6667, 0.8333, 0.172], ["N", 0.5, 0.0, 0.172], ["N", 0.6667, 0.3333, 0.172], ["N", 0.8333, 0.6667, 0.172], ["N", 0.8333, 0.1667, 0.172], ["Ga", 0.0, 0.5, 0.2119], ["Ga", 0.1667, 0.8333, 0.2119], ["Ga", 0.0, 0.0, 0.2119], ["Ga", 0.1667, 0.3333, 0.2119], ["Ga", 0.3333, 0.6667, 0.2119], ["Ga", 0.3333, 0.1667, 0.2119], ["Ga", 0.5, 0.5, 0.2119], ["Ga", 0.6667, 0.8333, 0.2119], ["Ga", 0.5, 0.0, 0.2119], ["Ga", 0.6667, 0.3333, 0.2119], ["Ga", 0.8333, 0.6667, 0.2119], ["Ga", 0.8333, 0.1667, 0.2119], ["N", 0.1667, 0.6667, 0.225], ["N", 0.3333, 1.0, 0.225], ["N", 0.1667, 0.1667, 0.225], ["N", 0.3333, 0.5, 0.225], ["N", 0.5, 0.8333, 0.225], ["N", 0.5, 0.3333, 0.225], ["N", 0.6667, 0.6667, 0.225], ["N", 0.8333, 1.0, 0.225], ["N", 0.6667, 0.1667, 0.225], ["N", 0.8333, 0.5, 0.225], ["N", 0.0, 0.8333, 0.225], ["N", 1.0, 0.3333, 0.225], ["H", 0.3333, 1.0, 0.2458], ["H", 0.1667, 0.1667, 0.2458], ["H", 0.3333, 0.5, 0.2458], ["H", 0.5, 0.8333, 0.2458], ["H", 0.6667, 0.6667, 0.2458], ["H", 0.6667, 0.1667, 0.2458], ["H", 0.8333, 0.5, 0.2458], ["H", 0.0, 0.8333, 0.2458], ["H", 1.0, 0.3333, 0.2458], ["O", 0.1899, 0.1681, 0.9209], ["O", 0.5256, 0.485, 0.7327], ["Ta", 0.9813, 0.6424, 0.9396], ["Nb", 0.9406, 0.4376, 0.6848], ["O", 0.9433, 0.3504, 0.8159], ["O", 0.1515, 0.5461, 0.7834], ["Ta", 0.8093, 0.9946, 0.7706], ["O", 0.8095, 0.6737, 0.7277], ["Nb", 0.5071, 0.845, 0.9486], ["Nb", 0.0677, 0.0425, 0.7363], ["Nb", 0.3421, 0.605, 0.7889], ["O", 0.3343, 0.5145, 0.8653], ["Ta", 0.4852, 0.2095, 0.6714], ["O", 0.3796, 0.2804, 0.6941], ["O", 0.5093, 0.9985, 0.9637], ["O", 0.3205, 0.1274, 0.9631], ["O", 0.6768, 0.678, 0.9182], ["O", 0.8508, 0.0085, 0.9167], ["O", 0.0365, 0.8148, 0.9169], ["O", 0.1869, 0.3173, 0.9629], ["O", 0.3644, 0.4824, 0.8088], ["Nb", 0.1939, 0.9963, 0.938], ["O", 0.7165, 0.8542, 0.7361], ["O", 0.9538, 0.4984, 0.6093], ["Nb", 0.8352, 0.8078, 0.6323], ["Nb", 0.9871, 0.6999, 0.7312], ["Nb", 0.1516, 0.7881, 0.8856], ["O", 0.46, 0.6496, 0.7593], ["O", 0.3095, 0.4894, 0.9154], ["O", 0.8167, 0.3058, 0.6509], ["O", 0.9894, 0.877, 0.6543], ["O", 0.1298, 0.1845, 0.6508], ["O", 0.6539, 0.3661, 0.9632], ["Nb", 0.6863, 0.2101, 0.7394], ["Ta", 0.6565, 0.494, 0.9385], ["Nb", 0.4397, 0.2922, 0.7298], ["O", 0.3046, 0.067, 0.6583], ["O", 0.7663, 0.0079, 0.6601], ["O", 0.9955, 0.6515, 0.7664], ["Nb", 0.7015, 0.1015, 0.6353], ["O", 0.9333, 0.1194, 0.7418], ["Nb", 0.7991, 0.449, 0.631], ["O", 0.1928, 0.9618, 0.8653], ["O", 0.049, 0.1051, 0.8464], ["O", 0.9475, 0.2487, 0.692], ["O", 0.4931, 0.3733, 0.9177], ["O", 0.6048, 0.3731, 0.6546], ["O", 0.5211, 0.509, 0.6071], ["O", 0.8812, 0.0873, 0.8036], ["O", 0.0986, 0.4572, 0.6638], ["O", 0.6644, 0.3182, 0.6071], ["O", 0.2338, 0.6807, 0.873], ["Nb", 0.4749, 0.6292, 0.8431], ["O", 0.8866, 0.5493, 0.6653], ["O", 0.5509, 0.245, 0.7559], ["O", 0.7933, 0.1109, 0.8575], ["O", 0.3698, 0.4921, 0.6535], ["O", 0.1687, 0.8823, 0.6112], ["O", 0.7182, 0.794, 0.7852], ["O", 0.4838, 0.4836, 0.9617], ["Nb", 0.7134, 0.8338, 0.8996], ["O", 0.8424, 0.1704, 0.6088], ["O", 0.8395, 0.3525, 0.7639], ["O", 0.5329, 0.197, 0.7095], ["O", 0.6793, 0.8107, 0.6091], ["O", 0.6719, 0.7086, 0.6542], ["Nb", 0.0164, 0.9222, 0.8521], ["O", 0.6534, 0.8386, 0.9647], ["O", 0.9722, 0.9713, 0.609], ["O", 0.0259, 0.0185, 0.9601], ["O", 0.999, 0.5287, 0.965], ["Ta", 0.9418, 0.1988, 0.8379], ["O", 0.8576, 0.5461, 0.8125], ["O", 0.1667, 0.3761, 0.6081], ["O", 0.5597, 0.0036, 0.6099], ["O", 0.9379, 0.8305, 0.8188], ["O", 0.5964, 0.7675, 0.8665], ["Nb", 0.168, 0.4923, 0.8899], ["O", 0.0442, 0.5963, 0.7095], ["O", 0.6935, 0.5666, 0.7753], ["O", 0.6893, 0.071, 0.7648], ["O", 0.2943, 0.9548, 0.9143], ["O", 0.8253, 0.6535, 0.6121], ["O", 0.5679, 0.1035, 0.6606], ["O", 0.2817, 0.1648, 0.608], ["O", 0.8248, 0.6509, 0.9621], ["Nb", 0.1805, 0.3654, 0.6449], ["O", 0.8807, 0.1753, 0.9634], ["O", 0.9744, 0.005, 0.7021], ["O", 0.6893, 0.0762, 0.7131], ["O", 0.0911, 0.6054, 0.9127], ["O", 0.5567, 0.8585, 0.912], ["Nb", 0.1646, 0.0219, 0.6322], ["O", 0.3487, 0.6904, 0.9628], ["O", 0.8145, 0.5201, 0.919], ["Nb", 0.8388, 0.0665, 0.6974], ["Nb", 0.3271, 0.3573, 0.9346], ["O", 0.9985, 0.7191, 0.8649], ["O", 0.2532, 0.1927, 0.7444], ["Nb", 0.7742, 0.6582, 0.8079], ["O", 0.6268, 0.5943, 0.8324], ["O", 0.0597, 0.3715, 0.8638], ["O", 0.8025, 0.3523, 0.7125], ["O", 0.1098, 0.8924, 0.728], ["O", 0.1341, 0.8241, 0.9627], ["O", 0.3912, 0.6769, 0.6103], ["O", 0.9751, 0.9517, 0.7671], ["Nb", 0.5076, 0.6306, 0.6295], ["Nb", 0.6494, 0.673, 0.7492], ["O", 0.0463, 0.3171, 0.9155], ["Ta", 0.9515, 0.4756, 0.7898], ["Nb", 0.99, 0.1592, 0.9372], ["O", 0.4272, 0.7344, 0.8179], ["O", 0.8672, 0.8638, 0.8757]]}, "definitions": "The barrier for holes is the channel's valence edge less the insulator's, and that for electrons is the insulator's conduction edge less the channel's. By our own rule, the glass's valence edge passes over one filled level for every 20 anions, which in oxides usually puts it 0.2 to 0.7 eV under the highest, and with nitrogen can put it further. Its conduction edge passes over up to as many empty levels that are spread over fewer than ten atoms.", "run_times": ["r²SCAN and HSE06 on the channel's crystal (4 atoms): 11 s on 16 vCPUs (Intel Xeon).", "melt, quench and vibrations of the glass with PET-MAD, 6 runs (105 atoms): 850 to 2,890 s each on 4 vCPUs (AMD EPYC, Intel Xeon).", "r²SCAN relaxation of the glass in the DFT code, 6 runs (105 atoms): 214 to 764 s each on 16 vCPUs (AMD EPYC, Intel Xeon).", "levels of the glass in the DFT code, once with HSE06 and twice with dielectric-dependent PBE0, 6 runs (105 atoms): 308 to 757 s each on 16 vCPUs (AMD EPYC, Intel Xeon).", "melt and quench of the insulator on the channel with PET-MAD, 10 runs (282 atoms): 651 to 2,253 s each on 16 vCPUs (AMD EPYC, Intel Xeon).", "r²SCAN relaxation of the stack in the DFT code, 10 runs (372 atoms): 413 to 1,036 s each on 16 vCPUs (AMD EPYC, Intel Xeon)."]}